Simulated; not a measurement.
{"formula": "InS", "space_group": "P6_3/mmc", "property": "lattice thermal conductivity", "of": {"temperature_K": 600}, "method": {"name": "the phonons' Boltzmann equation with three-phonon, four-phonon and isotope scattering, and wave-like tunnelling between branches, on forces from r²SCAN+rVV10", "program": "The DFT code, phono3py 4.13 and FourPhonon 1.3, with our own scripts for the force constants", "known_error": "In our test of r²SCAN+rVV10 near 300 K on 14 crystals of layers or chains, and none of molecules, it was typically a factor of 1.4 from the measured value, and mostly too high."}, "notes": ["The conductivity is a mean over directions, for the perfect lattice as it is at 0 K, whether or not that survives to this temperature.", "The force constants were fitted to the forces in 78 randomly displaced supercells, with Born charges found by perturbation theory with r²SCAN.", "Across weak bonds the value is the least sure: in three layered crystals, other random supercells moved it by 11 to 24%, and the ratio of the best direction to the worst by up to 37%.", "The strongest bonds set the cubic forces' share, which says little of a loosely held atom.", "The carriers' medians are weighted by the heat that each mode carries, and that of the free path needn't be the product of the other two. These medians follow whichever modes still carry the heat, so more scattering can raise them.", "The carriers' speed along a direction is only its part that way, and the figures that name no direction are of the mean.", "Branches are counted from the lowest at each wavevector.", "The phonons' mesh has 1,445 wavevectors, and a listed mode's share of the heat is that of all its equivalent wavevectors together. The modes nearest Γ also stand for the longer waves that the mesh misses, so their shares, and those of the lowest frequencies, depend on the mesh. The four-phonon rates are sampled at random, so the lifetime and share of a mode that is scattered mostly that way can be far off.", "Tunnelling between branches is in the conductivity, and is left out of the shares of the heat and of the medians.", "The grains' walls are taken to scatter every phonon. The values by axis within one grain include tunnelling.", "Wavevectors q are in the reciprocal axes of the conventional cell.", "The remaining notes are on the crystal's structure and ground state.", "The gap in r²SCAN+rVV10 is typically 20 to 30% too narrow, by our tests."], "structure": {"cell": {"a": 3.869, "c": 16.309}, "sites": [["In", "4f", "1/3", "2/3", 0.1645], ["S", "4f", "1/3", "2/3", 0.5928]], "relaxed_in": "r²SCAN+rVV10", "starting_structure": "a guess, made by putting other elements into another crystal's structure, and relaxing or resizing it with learned potentials"}, "values": {"conductivity_W_per_m_K": 4.7, "conductivity_by_axis_W_per_m_K": {"a": 6.5, "b": 6.5, "c": 1.0}, "isotopically_pure_conductivity_W_per_m_K": 4.7, "conductivity_in_100_nm_grains_W_per_m_K": 3.1, "conductivity_by_axis_within_one_100_nm_grain_W_per_m_K": {"a": 4.3, "b": 4.3, "c": 0.6}, "frequency_below_which_heat_is_carried_in_100_nm_grains_cm-1": {"50%": 58, "90%": 96}, "percent_of_heat_by_the_lowest_three_branches_in_100_nm_grains": 33, "lattice_thermal_diffusivity_mm2_per_s": 3.1, "isochoric_heat_capacity_MJ_per_m3_K": 1.53, "heat_carriers": {"median_free_path_nm": 35, "median_speed_km_per_s": 1.9, "median_lifetime_ps": 17, "percent_of_heat_capacity_that_carries_half_the_heat": 2.1}, "heat_carriers_along_the_best_direction": {"median_speed_km_per_s": 1.6, "median_lifetime_ps": 16, "percent_of_heat_capacity_that_carries_half_the_heat": 1.6}, "heat_carriers_along_the_worst_direction": {"median_speed_km_per_s": 1.1, "median_lifetime_ps": 37, "percent_of_heat_capacity_that_carries_half_the_heat": 0.22}, "frequency_below_which_heat_is_carried_cm-1": {"50%": 47, "90%": 89}, "percent_of_heat_by_frequency_cm-1": {"0 to 20": 12, "20 to 40": 28, "40 to 60": 27, "60 to 80": 17, "80 to 100": 11, "100 to 120": 3, "over 120": 3}, "percent_of_heat_by_branch": {"1": 11, "2": 13, "3": 16, "4": 14, "5": 12, "6": 8, "7 to 24": 26}, "modes_that_carry_the_most_heat": [{"branch": 4, "at": "q = (1/17, 0, 1/5)", "equivalent_wavevectors": 12, "frequency_cm-1": 26, "speed_km_per_s": 3.9, "lifetime_ps": 58, "percent_of_heat": 5.0}, {"branch": 3, "at": "q = (1/17, 0, 0)", "equivalent_wavevectors": 6, "frequency_cm-1": 25, "speed_km_per_s": 4.1, "lifetime_ps": 78, "percent_of_heat": 4.7}, {"branch": 2, "at": "q = (1/17, 0, 0)", "equivalent_wavevectors": 6, "frequency_cm-1": 13, "speed_km_per_s": 2.2, "lifetime_ps": 140, "percent_of_heat": 2.5}, {"branch": 2, "at": "q = (1/17, 0, 1/5)", "equivalent_wavevectors": 12, "frequency_cm-1": 15, "speed_km_per_s": 2.1, "lifetime_ps": 83, "percent_of_heat": 2.3}, {"branch": 5, "at": "q = (1/17, 1/17, 1/5)", "equivalent_wavevectors": 12, "frequency_cm-1": 42, "speed_km_per_s": 3.5, "lifetime_ps": 31, "percent_of_heat": 1.8}, {"branch": 1, "at": "q = (1/17, 0, 1/5)", "equivalent_wavevectors": 12, "frequency_cm-1": 13, "speed_km_per_s": 1.9, "lifetime_ps": 71, "percent_of_heat": 1.5}, {"branch": 1, "at": "q = (1/17, 0, 0)", "equivalent_wavevectors": 6, "frequency_cm-1": 10, "speed_km_per_s": 1.7, "lifetime_ps": 93, "percent_of_heat": 1.3}, {"branch": 5, "at": "q = (2/17, 0, 1/5)", "equivalent_wavevectors": 12, "frequency_cm-1": 48, "speed_km_per_s": 3.4, "lifetime_ps": 24, "percent_of_heat": 1.3}], "heat_capacity_weighted_anharmonic_linewidth_percent_of_frequency": 1.8, "cubic_forces_at_classical_thermal_displacements_percent_of_harmonic": 26, "four_phonon_percent_of_heat_carrying_phonons_scattering": 24, "tunnelling_percent_of_conductivity": 1}, "ground_state": {"method": "r²SCAN+rVV10", "program": "dft", "energy_above_hull_meV_per_atom": 13, "magnetic_order": "none"}, "notes_on_the_results": {"notes": ["The conductivity would be 50% higher without four-phonon scattering, and 10% lower in the relaxation-time approximation. The rise without four-phonon scattering is more than those collisions' share suggests, partly since it rests on modes with little other scattering, which are sampled coarsely.", "Our own correction for the longest sound waves, which phono3py's mesh samples poorly, gives 8% of the conductivity.", "By the fitted force constants, the lowest optical mode at Γ is 22 cm⁻¹, moving the atoms mostly perpendicular to c, with 79% of its kinetic energy on In and 21% on S; and the lowest mode of the waves that double the cell, at A, is 15 cm⁻¹, moving the atoms mostly perpendicular to c, with 79% of its kinetic energy on In and 21% on S. Under 40 cm⁻¹ the fit can be off by tens of cm⁻¹, and can hide a weak instability. A mode can be low because its atoms are heavy, so these shares needn't show which atom is held most loosely.", "A separate calculation of its harmonic spectrum, by frozen waves, found no imaginary mode at its own wavevectors.", "The remaining notes are on the crystal's structure and ground state.", "The crystal lies 13 meV per atom above another structure of this formula, a measured one (COD 1540925) in space group Pnnm."]}, "run_times": {"this_property": ["Drawing of randomly displaced supercells: 1 s on 4 vCPUs (AMD EPYC).", "r²SCAN+rVV10 single point, 66 runs: from 6 s (32 atoms, 10 k-points) to 22 s (40 atoms, 24 k-points) on 16 vCPUs (AMD EPYC), summing to 9.4 min.", "r²SCAN+rVV10 single point, 16 runs (24 atoms): from 8 s (9 k-points) to 19 s (10 k-points) on 4 vCPUs (AMD EPYC), summing to 3.6 min.", "r²SCAN DFPT permittivity and Born charges with their ground state (8 atoms, 128 k-points, 784-point k-mesh for the density and further k-points of its own for the field's response): 34 s on 16 vCPUs (AMD EPYC).", "phono3py and FourPhonon, phonon Boltzmann transport with three-phonon scattering and randomly sampled four-phonon processes, after a fit of force constants to given forces (8 atoms, 1,445 three-phonon q-points): 3.4 min on 16 vCPUs (AMD EPYC).", "Together these used 3.8 vCPU-hours."]}}